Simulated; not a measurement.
{"formula": "Na2CuH3", "space_group": "Cmce", "property": "point defect", "of": {"defect": "interstitial Li"}, "method": {"name": "HSE06 supercell at one k-point, with the atoms held where r²SCAN left them after a search in PBEsol, and corrected for its size", "program": "VASP 6.6.1, with our DFT code for the band gap and the permittivities, and pydefect 0.10.1 for the correction"}, "notes": ["Charges from +1 to −1 were calculated, in a supercell of 96 atoms whose images lie 10.1 Å apart. There, at one mean-value k-point, away from Γ, VASP relaxed seven defect structures with PBEsol, and then, with r²SCAN, the best at each charge that the defect held. A relaxation stops, often at its first step in the second functional, once it is predicted to gain under 4 meV more in the first or 8 meV in the second, and that gain is counted. One that runs out of steps may have up to 50 meV left. The size correction (after Kumagai and Oba) uses a static permittivity of 9.9 to 12.4 by axis.", "Only its likeliest places were calculated, so a lower one may have been missed. Only the nearest neighbours are listed, so longer bonds may be left out.", "The remaining notes are on the crystal's structure and ground state.", "The gap in r²SCAN is typically 20 to 30% too narrow, by our tests."], "caution": "Some of these results are doubtful; see the notes after them.", "structure": {"cell": {"a": 5.058, "b": 9.865, "c": 11.423}, "sites": [["Na", "8f", 0, 0.0472, 0.1527], ["Na", "8f", 0, 0.1508, 0.5708], ["Cu", "8f", 0, 0.2462, 0.3298], ["H", "8e", 0.25, 0.303, 0.25], ["H", "8f", 0, 0.0868, 0.366], ["H", "8f", 0, 0.1553, 0.9456]], "relaxed_in": "r²SCAN", "starting_structure": "a guess, made by putting other elements into another crystal's structure, and relaxing or resizing it with learned potentials"}, "values": {"host_band_gap_eV": 3.65, "stable_charges": [1], "further_charges_may_be_stable": true, "transition_levels": []}, "ground_state": {"method": "r²SCAN", "program": "our DFT code", "energy_above_hull_meV_per_atom": 0, "magnetic_order": "none"}, "notes_on_the_results": {"notes": ["VASP then ran HSE06 on two of the defect's structures and on the perfect cell, with the atoms held. Those are the states that were stable in r²SCAN or might become so, and the hybrid hasn't tested any other charge. The valence-band top is the perfect cell's highest level, moved by r²SCAN's step from its k-point to the true top, and the gap of 3.6 eV is HSE06's by our DFT code.", "The study in r²SCAN has these doubts. A charge more negative than 0 would be unusual for this defect, and isn't counted. Whether a charge more negative than +1 is stable isn't known, since that turns on an energy that this method can't give. The hybrid ran only on its structures, so a level beside a charge of −1 isn't settled here either.", "As the Fermi level rises through the gap, the defect's charge seems to go from +1 to −1. (+1/−1) isn't settled: at a charge of 0, the search for a trapped electron found only one that has at most a quarter of its orbital on any one atom, and whose depth this method can't give. Such a carrier can still be a small polaron that one atom shares with its neighbours. By r²SCAN or r²SCAN+rVV10, with the self-interaction taken out, most that we examined had over two thirds of their orbital on seven atoms. Whatever that state's energy, the charges +1 and −1 cross 3.26 eV above the valence-band top and 0.39 eV below the conduction-band bottom, so the donor level is at least that deep. The charge of −1 may not be stable at all, since the state at a charge of 0 may lie lower.", "Counting from the valence-band top, the study from r²SCAN's energies, in the same gap, has (+1/−1) unsettled at 3.26 eV. Not all of that study's levels are settled.", "At a charge of +1, it has 3 H at 1.94 to 1.98 Å, and 2 Na atoms have moved 0.6 to 0.7 Å away from it. At a charge of −1, it has 3 H at 1.77 to 1.95 Å and 1 Cu at 2.10 Å, and 2 H atoms have moved 1.5 Å off their sites.", "At a charge of −1 the defect has more electrons than its kind usually holds. The extra electrons may be trapped on the host's atoms beside it, and no run shows whether they would be lower if trapped far away.", "HSE06 often makes so wide a gap too narrow, by a few tenths of an eV or, in the widest, by over 2 eV, so levels may lie further from one edge or both than is given, and one just inside the true gap may be missed.", "The remaining notes are on the crystal's structure and ground state.", "Learned potentials relaxed some other structures of this formula and put them higher, and DFT didn't calculate them, so one may still be lower."], "on_the_method": {"known_error": "This sort of defect wasn't checked systematically, but donors' levels deeper than 0.1 eV were 0.3 eV from measured ones on average, and anion vacancies' 0.5 eV."}}, "run_times": {"this_property": ["Our DFT code, r²SCAN single point (24 atoms, 30 k-points): 9 s on 4 vCPUs (Intel Xeon).", "Our DFT code, HSE06 single point with band energies (24 atoms, 30 k-points, bands at 2 k-points): 54 s on 16 vCPUs (AMD EPYC).", "Our DFT code, r²SCAN single point with band energies (24 atoms, 108 k-points, bands at 4 k-points): 18 s on 4 vCPUs (Intel Xeon).", "Our DFT code, r²SCAN DFPT Γ-point phonons, permittivity and Born charges with their ground state (24 atoms, 81 k-points, further k-points of its own for the field's response): 84 s on 16 vCPUs (Intel Xeon).", "pydefect, finite-size charge corrections, 13 runs: 2 to 3 s each on 4 vCPUs (AMD EPYC), summing to 30 s.", "Its runs, timed or not, include those on the perfect crystal, and the semilocal search for the defect's structures."]}}